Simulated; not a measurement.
{"material": "amorphous Al₃O₃N", "defect": "C in place of Al", "method": "These results are calculated by density functional theory, in the hybrid HSE06 unless a key names another functional. The film is modelled by 6 periodic cells, with no surface, which were chosen from 12 for a low energy and a wide gap. First the learned potential PET-MAD-S 1.6 quenched them from the melt at about 60 K/ps, with springs to keep hot anions from pairing. r²SCAN then aged each by keeping whichever of over 100 local disturbances lowered it, and r²SCAN+rVV10 relaxed it to zero stress. Plain r²SCAN then relaxed its atoms once more. Each site is a random Al atom of a cell. The film only relaxes about the defect, and isn't melted or annealed with it, so an impurity that was there during growth may be bonded otherwise. Our plane-wave PAW DFT code relaxed each charge at fixed volume and spin, first in r²SCAN (500 eV) from distorted starts and from the neighbouring charges' structures, and then in HSE06 (450 eV) from the best of those, at the k-point (¼, ¼, ¼), with Γ too for the band edges. Spin–orbit coupling and zero-point motion are left out. Charged cells have Kumagai and Oba's correction, and vertical levels that of Gake et al., both in our own code, with the film's dielectric constants from perturbation theory in r²SCAN, at Γ in one to three of its cells.", "known_error": "In our tests, mostly on vacancies, H and main-group guests in oxides and nitrides, a site's thermodynamic level in HSE06 moved by 0.05 eV in VASP at the same structures (root mean square), by 0.2 in a cell four times as large, and by 0.2 with 60% more starts, which moved a mean of six sites by 0.1. Most hardly moved, and a few by 1 eV or more. Those starts moved HSE06's vertical levels by 0.4 eV, and formation energies in both HSE06 and r²SCAN by 0.2, apart from two sites in Si₃N₄. Where we compared them, HSE06's gaps of such cells lay from about 1.5 eV under measured ones (SiO₂ and AlN) to about 1 over (Nb₂O₅), so whether a level near an edge is in a real film's gap isn't settled.", "check_against_measurements": "We found no measured level of an identified defect in an amorphous nitride. In HSE06, eleven vertical levels in amorphous oxides were 0.9 eV from measured absorption, photoemission and detrapping energies (root mean square), which misses our bar of 0.6, though an absorption also has the attraction that these leave out. The error in a change was 1.2 eV, against 2.1 for predicting none. HSE06's thermodynamic levels in two silicate glasses failed against redox potentials in melts: under 80% of pairs were in order, and changes were worse than predicting none. A melt compensates each charge and these cells don't, and the errors follow the defect's charge, by about 1 eV for each unit.", "definitions": "A level is the Fermi level at which two relaxed charges are equal in energy, whatever barrier lies between them. A vertical level keeps the atoms of its first charge, and has no attraction between electron and hole. Each method's edges are its own highest filled and lowest empty levels of the same cell with nothing added. They can be tail states, and they and the film's own traps can lie on the miscoordinated atoms that a fast quench leaves. U is the level at which a charge gains an electron less that at which it loses one. It is given only at sites where every carrier is on or beside the defect, and the spin on the C changes in both steps with no bond between anions made or broken, so its mean needn't be the difference of the mean levels. A carrier counts as spread if under about half of it lies in a sphere of 15 atoms' volume. So small a cell can't hold a shallow, hydrogen-like state. A state with no unpaired electron is spin-restricted. Each method has its own state of each charge, which is the lowest that it found, except that one with a spread carrier has to be 0.7 eV lower to count, and one with a carrier trapped elsewhere 0.5 eV. Charges that weren't tried can be lower, as the film itself can trap further carriers. A bond is any contact within 0.45 Å of the covalent radii's sum that no third atom bridges at over 80°. Formation energies have the Fermi level at the method's own valence edge, and exchange atoms with graphite and fcc Al. They leave out what the glass itself gained, where undoing the defect shows a gain. If the C held all the change, its formal valence would be the charge plus 3. An atom's spin or share is that in its Voronoi cell.", "charges_tried": ["+1", "0", "−1"], "site": "1 of 6", "place_angstrom": [8.85, 3.89, 2.1], "bonds_of_the_Al_that_was_there_in_r2scan": "O at 1.80, O at 1.83, O at 1.89, O at 1.95, N at 2.00 Å", "the_host_cells_atoms_by_number_of_bonds_in_r2scan": {"Al": {"4": 28, "5": 18, "6": 2}, "N": {"4": 16}, "O": {"3": 42, "4": 6}}, "structure_before_relaxing_made_from_the_r2scan_host": {"lattice_angstrom": [[10.774, 0.157, -0.122], [0.156, 10.521, -0.106], [-0.125, -0.107, 10.393]], "positions_angstrom": {"Al1": [5.99, 8.97, 6.45], "Al2": [10.01, 6.45, 3.83], "Al3": [9.03, 1.43, 5.79], "Al4": [8.91, 4.78, 9.29], "Al5": [5.64, 1.36, 5.29], "Al6": [7.68, 0.82, 0.96], "Al7": [2.91, 2.69, 2.61], "Al8": [1.27, 5.14, 8.08], "Al9": [4.89, 2.21, 9.53], "Al10": [9.44, 9.03, 2.05], "Al11": [3.37, 8.53, 4.75], "Al12": [6.07, 7.65, 3.89], "Al13": [5.68, 3.26, 1.41], "Al14": [7.52, 6.14, 5.97], "Al15": [10.36, 1.23, 1.78], "Al16": [0.39, 3.53, 4.42], "Al17": [7.42, 10.26, 3.69], "Al18": [6.94, 5.5, 3.08], "Al19": [7.24, 8.26, 1.04], "Al20": [1.81, 1.63, 10.02], "Al21": [9.11, 9.63, 8.13], "Al22": [4.69, 8.65, 9.72], "Al23": [5.06, 0.33, 1.96], "Al24": [1.78, 0.96, 4.71], "Al25": [5.54, 5.31, 9.24], "Al26": [4.84, 6.03, 6.11], "Al27": [10.25, 7.15, 7.22], "Al28": [6.33, 3.28, 6.9], "Al29": [2.38, 6.76, 10.2], "Al30": [2.74, 8.06, 7.6], "Al31": [7.39, 7.44, 8.73], "Al32": [1.24, 9.18, -0.06], "Al33": [1.91, 7.12, 2.56], "Al34": [1.87, 6.08, 5.5], "Al35": [10.3, 6.59, 0.78], "Al36": [6.49, 0.01, 8.87], "Al37": [3.19, 3.37, 5.77], "Al38": [1.0, 2.23, 6.86], "Al39": [0.38, 3.56, 1.07], "Al40": [0.56, 10.11, 7.22], "Al41": [9.68, 1.63, 9.02], "Al42": [9.36, 4.03, 6.96], "Al43": [2.33, 10.33, 2.22], "Al44": [8.98, 8.81, 5.14], "Al45": [3.57, 0.42, 7.5], "Al46": [3.39, 4.56, 0.68], "Al47": [4.64, 7.42, 1.71], "N48": [1.4, 6.79, 7.15], "N49": [10.15, 3.0, 5.73], "N50": [7.06, 8.84, 4.82], "N51": [2.11, 2.83, 4.29], "N52": [2.14, 3.19, 0.93], "N53": [9.74, 4.83, 0.56], "N54": [3.16, 6.29, 1.48], "N55": [6.66, 8.75, 9.76], "N56": [10.15, 5.36, 7.97], "N57": [4.9, 3.92, 10.24], "N58": [5.91, 1.47, 0.71], "N59": [2.81, 8.33, 9.42], "N60": [6.42, 7.02, 2.15], "N61": [4.21, 7.85, 6.32], "N62": [7.74, 9.84, 1.96], "N63": [6.2, 5.98, 4.72], "O64": [4.31, 3.71, 2.37], "O65": [7.42, 9.76, 7.37], "O66": [1.89, 8.7, 1.81], "O67": [4.75, -0.51, 8.6], "O68": [4.79, 9.22, 1.15], "O69": [10.84, 9.83, 8.81], "O70": [1.8, 3.84, 6.99], "O71": [7.35, 5.7, 9.3], "O72": [8.72, 5.33, 3.31], "O73": [2.31, 5.14, 9.49], "O74": [9.72, 8.23, 3.62], "O75": [10.38, 10.09, 1.11], "O76": [4.94, 2.91, 5.73], "O77": [0.61, 7.18, 10.34], "O78": [9.13, 6.86, 5.64], "O79": [7.71, 4.49, 6.58], "O80": [4.86, 6.79, 9.92], "O81": [5.05, 10.56, 6.09], "O82": [8.79, 0.1, 4.65], "O83": [4.45, 8.07, 3.44], "O84": [2.8, 10.04, 4.12], "O85": [5.85, 0.78, 3.61], "O86": [10.16, 8.96, 6.5], "O87": [1.85, 0.24, 0.53], "O88": [3.33, 1.58, 9.03], "O89": [7.06, 4.02, 2.12], "O90": [2.33, 9.75, 7.17], "O91": [3.51, 1.04, 2.34], "O92": [2.07, 7.37, 4.32], "O93": [0.46, 5.27, 4.8], "O94": [2.72, 1.62, 6.4], "O95": [0.7, 1.71, 8.53], "O96": [9.4, 0.74, 7.43], "O97": [7.26, 1.95, 5.84], "O98": [10.54, 3.45, 2.64], "O99": [5.31, 4.86, 7.5], "O100": [0.86, 0.83, 3.06], "O101": [0.33, 6.33, 2.46], "O102": [8.96, 7.67, 1.02], "O103": [6.68, 7.24, 7.11], "O104": [3.39, 5.18, 5.51], "O105": [10.62, 2.14, 0.23], "O106": [0.5, 0.65, 5.9], "O107": [8.19, 0.52, 9.65], "O108": [8.87, 3.16, 8.53], "O109": [6.04, 1.97, 8.24], "O110": [8.69, 1.96, 1.89], "O111": [9.06, 7.84, 8.43], "C112": [8.85, 3.89, 2.1]}}, "gap_in_hse06_ev": 4.67, "gap_in_r2scan_ev": 3.72, "levels": [{"charges": "+1/0", "above_valence_edge_in_hse06_ev": 3.2, "below_conduction_edge_in_hse06_ev": 1.47, "above_valence_edge_in_r2scan_ev": 2.37}, {"charges": "0/−1", "above_valence_edge_in_hse06_ev": 1.81, "below_conduction_edge_in_hse06_ev": 2.85, "above_valence_edge_in_r2scan_ev": 1.06}, {"charges": "+1/−1", "above_valence_edge_in_hse06_ev": 2.51, "below_conduction_edge_in_hse06_ev": 2.16, "above_valence_edge_in_r2scan_ev": 1.72}], "vertical_levels": [{"from_charge": "+1", "to_charge": "0", "above_valence_edge_in_hse06_ev": 4.77, "below_conduction_edge_in_hse06_ev": -0.1, "notes_on_hse06": ["Here it lies within the conduction band."]}, {"from_charge": "0", "to_charge": "+1", "above_valence_edge_in_hse06_ev": 0.4, "below_conduction_edge_in_hse06_ev": 4.27}, {"from_charge": "0", "to_charge": "−1", "above_valence_edge_in_hse06_ev": 5.35, "below_conduction_edge_in_hse06_ev": -0.68, "notes_on_hse06": ["Here it lies within the conduction band."]}], "u_by_charge_in_hse06_ev": {"0": -1.38}, "states_in_hse06": [{"charge": "+1", "unpaired_electrons": 0, "lowest_of_the_charges_tried_at_fermi_levels": "below 2.51 eV", "formation_energy_in_r2scan_ev": 6.41, "correction_included_in_hse06_ev": 0.13, "bonds_of_the_added_C": "O at 1.25, O at 1.30, N at 1.39 Å", "unpaired_electrons_tried_in_either_method": [0], "starts": {"HSE06": 1, "r²SCAN": 9}, "largest_force_ev_per_angstrom": 0.045, "relaxed_positions_of_atoms_that_moved_over_0.15_angstrom": {"Al6": [7.93, 0.43, 0.96], "Al7": [2.36, 2.32, 2.58], "Al9": [4.98, 2.24, 9.72], "Al10": [9.37, 9.07, 2.18], "Al13": [6.79, 2.77, 1.64], "Al15": [10.13, 1.57, 2.01], "Al18": [6.46, 5.23, 3.11], "Al19": [7.26, 8.09, 1.06], "Al24": [1.92, 0.92, 4.84], "Al29": [2.6, 6.75, 10.11], "Al32": [1.47, 9.14, -0.3], "Al35": [10.48, 6.85, 0.68], "Al46": [3.35, 4.53, 0.53], "N53": [9.8, 5.1, 0.59], "N57": [4.91, 3.91, 10.41], "N58": [6.1, 1.27, 0.62], "N59": [2.92, 8.33, 9.31], "N60": [6.4, 6.83, 2.14], "N62": [7.57, 9.61, 2.07], "O64": [6.04, 3.6, 2.93], "O72": [8.75, 5.38, 2.72], "O75": [9.96, 10.43, 1.36], "O77": [0.78, 7.2, 10.16], "O89": [7.83, 4.22, 1.08], "O100": [1.03, 0.99, 2.86], "O102": [9.07, 7.77, 1.0], "O105": [10.38, 2.27, 0.33], "O107": [8.3, 0.42, 9.6], "O110": [8.29, 1.83, 2.04], "C112": [8.79, 4.9, 1.52]}}, {"charge": "0", "unpaired_electrons": 1, "carriers": "on or beside the defect", "formation_energy_in_r2scan_ev": 8.78, "bonds_of_the_added_C": "O at 1.37, O at 1.40, N at 1.46 Å", "atoms_with_most_spin": [{"atom": "C112", "spin": 0.69}], "unpaired_electrons_tried_in_either_method": [1], "starts": {"HSE06": 1, "r²SCAN": 20}, "largest_force_ev_per_angstrom": 0.025, "relaxed_positions_of_atoms_that_moved_over_0.15_angstrom": {"Al2": [10.11, 6.58, 3.85], "Al15": [10.33, 0.99, 1.73], "Al29": [2.57, 6.77, 10.16], "Al35": [10.42, 6.73, 0.75], "N53": [9.8, 4.95, 0.73], "N62": [7.65, 9.69, 1.94], "O66": [2.07, 8.7, 1.79], "O72": [8.87, 5.5, 2.99], "O75": [10.51, 9.84, 1.09], "O80": [4.74, 6.75, 9.78], "O89": [6.93, 3.84, 2.37], "O98": [10.39, 3.82, 2.64], "O101": [0.37, 6.5, 2.47], "O105": [10.43, 2.1, 0.32], "O110": [8.73, 1.43, 2.17], "C112": [9.37, 4.6, 2.09]}}, {"charge": "−1", "unpaired_electrons": 0, "carriers": "on or beside the defect", "lowest_of_the_charges_tried_at_fermi_levels": "above 2.51 eV", "formation_energy_in_r2scan_ev": 9.84, "correction_included_in_hse06_ev": 0.27, "bonds_of_the_added_C": "O at 1.22, O at 1.39, Al at 2.13 Å", "other_minima": [{"uncorrected_energy_over_this_in_hse06_ev": 0.23, "unpaired_electrons": 0}], "unpaired_electrons_tried_in_either_method": [0, 2], "starts": {"HSE06": 2, "r²SCAN": 26}, "largest_force_ev_per_angstrom": 0.046, "relaxed_positions_of_atoms_that_moved_over_0.15_angstrom": {"Al10": [9.28, 9.24, 2.22], "Al13": [5.57, 3.11, 1.39], "Al14": [7.59, 6.12, 5.79], "Al15": [10.34, 1.69, 2.14], "Al17": [7.27, 10.22, 3.79], "Al18": [7.07, 5.35, 3.09], "Al32": [1.46, 9.16, -0.23], "Al35": [10.36, 6.8, 0.73], "Al39": [0.23, 3.71, 1.07], "Al47": [4.69, 7.3, 1.61], "N53": [9.94, 5.14, 0.37], "N60": [6.48, 6.84, 2.08], "N62": [7.4, 9.79, 2.03], "O72": [8.67, 5.52, 3.64], "O75": [9.65, 10.77, 1.55], "O77": [0.71, 7.29, 10.26], "O82": [8.66, 0.08, 4.73], "O89": [7.04, 3.59, 2.32], "O98": [10.73, 3.41, 2.64], "O102": [9.07, 7.97, 1.03], "O105": [10.25, 2.29, 0.4], "O110": [8.68, 2.38, 3.21], "C112": [7.9, 2.49, 2.28]}}]}